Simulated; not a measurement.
{"formula": "Ca2PdPt3Ga4", "space_group": "P-4m2", "property": "electric field gradients and quadrupole couplings", "method": {"name": "r²SCAN", "program": "our DFT code", "known_error": "These runs use's own PAW data, which differ from the ground state's."}, "notes": ["The gradients are for atoms at rest. Vzz is the tensor's principal value of largest size. A coupling is the size of eQVzz/h, for the isotope's tabulated quadrupole moment Q (Stone, IAEA, INDC(NDS)-0833, 2021). A site's number counts its element's sites in the structure's order.", "Spin–orbit coupling is left out, which can move the gradients at and beside Pt. In our tests it moved some heavy elements' by next to nothing, and Bi's in Bi₂Se₃ by over half."], "caution": "Some of these results are doubtful; see the notes after them.", "structure": {"cell": {"a": 4.188, "c": 10.636}, "sites": [["Ca", "2g", 0, 0.5, 0.2515], ["Pd", "1a", 0, 0, 0], ["Pt", "1b", 0.5, 0.5, 0], ["Pt", "2g", 0, 0.5, 0.6358], ["Ga", "1c", 0.5, 0.5, 0.5], ["Ga", "1d", 0, 0, 0.5], ["Ga", "2g", 0, 0.5, 0.8689]], "relaxed_in": "r²SCAN", "starting_structure": "a calculated one from the Alexandria database"}, "values": {"sites": {"Ca": {"Vzz_1e21_V_per_m2": 1.48, "asymmetry": 0.14, "isotope": "43Ca", "quadrupole_coupling_size_MHz": 1.46, "highest_NQR_line_MHz": 0.312}, "Pd": {"Vzz_1e21_V_per_m2": 6.07, "asymmetry": 0.0, "isotope": "105Pd", "quadrupole_coupling_size_MHz": 96.8, "highest_NQR_line_MHz": 29.1}, "Pt1": {"Vzz_1e21_V_per_m2": 8.12, "asymmetry": 0.0, "Vzz_axis": "along c"}, "Pt2": {"Vzz_1e21_V_per_m2": -9.77, "asymmetry": 0.09, "Vzz_axis": "along c (towards a neighbouring Ga)"}, "Ga1": {"Vzz_1e21_V_per_m2": -3.23, "asymmetry": 0.0, "isotope": "69Ga", "quadrupole_coupling_size_MHz": 13.3, "highest_NQR_line_MHz": 6.67}, "Ga2": {"Vzz_1e21_V_per_m2": -2.72, "asymmetry": 0.0, "isotope": "69Ga", "quadrupole_coupling_size_MHz": 11.3, "highest_NQR_line_MHz": 5.63}, "Ga3": {"Vzz_1e21_V_per_m2": -5.94, "asymmetry": 0.61, "isotope": "69Ga", "quadrupole_coupling_size_MHz": 24.6, "highest_NQR_line_MHz": 13.0}}}, "ground_state": {"method": "r²SCAN", "program": "our DFT code", "energy_above_hull_meV_per_atom": 0, "magnetic_order": "none"}, "notes_on_the_results": {"notes": ["By Löwdin's projections in our DFT code, Pt1's d orbitals hold 9.03 electrons, and dxy + dx²−y² − (dxz + dyz)/2 − dz² is −0.08, with z along the axis of Vzz; Pt2's d orbitals hold 9.05 electrons, and dxy + dx²−y² − (dxz + dyz)/2 − dz² is +0.04, with z along the axis of Vzz. These counts move charge from anions to cations, so they compare only between sites with like neighbours, and to about 0.03 electron. A positive imbalance makes Vzz more positive, but uneven p orbitals, which aren't counted, often outweigh it.", "The gradient at Pd, Pt1 and Pt2 is what is left of large parts that cancel. In our repeats of gradients over 0.3 × 10²¹ V/m² that passed our other checks, our DFT code's and VASP's sizes differed by over a quarter at 3 of 36 sites of Pd.", "At Ca, Pd, Ga1, Ga2 and Ga3, a coarser mesh of k-points may change the gradient by up to a quarter, or by 0.04 × 10²¹ V/m² where it is small.", "We haven't compared a gradient at Pt1 and Pt2 with measurement, so the known error doesn't cover it."]}, "run_times": {"this_property": ["Our DFT code, r²SCAN single point with electric field gradients (10 atoms, 2,250 k-points): 90 s on 4 vCPUs (Intel Xeon).", "Our DFT code, r²SCAN single point with electric field gradients on a coarser k-mesh as a check (10 atoms, 968 k-points): 59 s on 4 vCPUs (Intel Xeon).", "Our DFT code, r²SCAN single point (10 atoms, 486 k-points): 38 s on 4 vCPUs (AMD EPYC).", "Together these used 12 vCPU-minutes."]}}